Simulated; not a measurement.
{"formula": "RbCoOsP2", "space_group": "I-4m2", "property": "Bader charges", "method": {"name": "r²SCAN, with Bader's analysis of the density", "program": "our DFT code", "known_error": "In our tests on over 100 crystals, our DFT code's and VASP's mean charges of an element differed by 0.01 e in the median, and by about 0.3 e at most, in perchlorates, where our DFT code's match a calculation with all the electrons."}, "notes": ["A Bader charge is not an oxidation state: in a salt it's usually smaller, and in an alloy it also counts how the atoms share the space.", "Our own script averages the atoms' charges, and gives any maximum of the density on a bond between two like atoms of a non-metal or metalloid to those atoms.", "Electrons between the atoms, as in an electride, count as an atom's unless the density has a maximum there.", "The values leave out spin–orbit coupling."], "values": {"mean_charges_e": {"Rb": 0.78, "Co": 0.23, "Os": -0.15, "P": -0.43}, "mean_basin_volumes_Å3": {"Rb": 25.6, "Co": 12.0, "Os": 19.2, "P": 22.1}}, "structure": {"cell": {"a": 3.816, "c": 13.883}, "sites": [["Rb", "2a", 0, 0, 0], ["Co", "2c", 0, 0.5, 0.25], ["Os", "2d", 0, 0.5, 0.75], ["P", "4e", 0, 0, 0.3384]], "relaxed_in": "r²SCAN", "starting_structure": "a calculated one from the Open Quantum Materials Database"}, "ground_state": {"method": "r²SCAN", "program": "our DFT code", "energy_above_hull_meV_per_atom": 0, "magnetic_order": "none"}, "run_times": {"this_property": ["Our DFT code, r²SCAN single point with Bader charges (5 atoms, 972 k-points): 27 s on 4 vCPUs (Intel Xeon)."]}}